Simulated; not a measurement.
{"series": "adsorption of a growth species, as the reaction changes (crystal: Si; face: (001)-2×1; cover: none; top layers: with its top layer of Ge)", "what_changes": "the reaction", "about": "These values are gathered from the members' own records, and the series may have further members that aren't given here. A pair of members is compared in the methods that have both. The methods disagree on it if two put it in opposite orders, each by more than any stated margin, and it's otherwise too close to tell if one is within that margin. Signs are counted likewise. A percentage is null where the mean size is within the margin. Agreement between methods doesn't show that they're right.", "quantities": [{"quantity": "the adsorption energy, in eV", "methods_and_checks": ["Plane-wave PAW DFT on slabs in VASP 6.6.1, with no zero-point terms. A learned potential proposed the structures, r²SCAN+rVV10 converged them, and any other method is a single point on those. This sort of step hasn't been checked against measurements. Where 17 of our saddles' energies from the gas were set against experiments, mostly for small molecules on silicon and metals, r²SCAN+rVV10 was off by 0.38 eV on average (70% of their mean size), and too low in 16. On the same structures the error was 0.30 eV (55%) in rev-vdW-DF2, 0.28 eV (51%) in RPBE. These checks, and any counts of repeated searches, are from calculations in our DFT code, another code. On our DFT code's structures for 81 cases, VASP's barriers and energies differed from that code's by a mean 0.016 eV in r²SCAN+rVV10 (1.4% of their mean size), by 0.009 eV or less in HSE06-D3(BJ) and RPBE (under 1%), and by 0.031 eV in rev-vdW-DF2 (3%). In the 38 quickest of 64 cases that were repeated whole, r²SCAN+rVV10's values differed by a median 0.013 eV (1%). But three of those searches ended with another path or site, and had values up to fourfold, or 1.5 eV, apart. RPBE has no dispersion term, so can put a state that dispersion binds, as it does a large adsorbed molecule, far too high. The methods' agreement is therefore also counted without it."], "members": [{"member": "GaCH₃(g) → GaCH₃*", "r²SCAN+rVV10": -2.3, "HSE06-D3(BJ)": -2.23, "rev-vdW-DF2": -1.91, "RPBE": -1.29}, {"member": "InCH₃(g) → InCH₃*", "r²SCAN+rVV10": -2.16, "HSE06-D3(BJ)": -2.14, "rev-vdW-DF2": -1.82, "RPBE": -1.17}], "agreement": {"margin": 0.03, "all methods but RPBE": {"on_each_member's_sign": {"agree": 2, "disagree": 0}, "on_each_pair's_order": {"agree": 1, "disagree": 0}}, "all methods": {"on_each_member's_sign": {"agree": 2, "disagree": 0}, "on_each_pair's_order": {"agree": 1, "disagree": 0}}, "HSE06-D3(BJ) against r²SCAN+rVV10": {"on_each_member's_sign": {"agree": 2, "disagree": 0}, "on_each_pair's_order": {"agree": 1, "disagree": 0}, "mean_difference": 0.045, "mean_absolute_difference_as_percent_of_the_mean_size": 2.0, "mean_absolute_difference_in_changes_between_members_as_percent_of_their_mean_size": 35.7}, "rev-vdW-DF2 against r²SCAN+rVV10": {"on_each_member's_sign": {"agree": 2, "disagree": 0}, "on_each_pair's_order": {"agree": 1, "disagree": 0}, "mean_difference": 0.365, "mean_absolute_difference_as_percent_of_the_mean_size": 16.4, "mean_absolute_difference_in_changes_between_members_as_percent_of_their_mean_size": 35.7}, "RPBE against r²SCAN+rVV10": {"on_each_member's_sign": {"agree": 2, "disagree": 0}, "on_each_pair's_order": {"agree": 1, "disagree": 0}, "mean_difference": 1.0, "mean_absolute_difference_as_percent_of_the_mean_size": 44.8, "mean_absolute_difference_in_changes_between_members_as_percent_of_their_mean_size": 14.3}}}]}